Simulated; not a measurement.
{"formula": "CmBS3", "space_group": "Pna2_1", "property": "altermagnetism and spin splitting", "method": {"name": "r²SCAN", "program": "dft", "known_error": "Its classing of a given order agreed with a second analysis for all 137 antiferromagnets in our tests, and r²SCAN overstated the largest splitting by 40% in the one metal that we set against photoemission (Yang et al., arXiv:2405.12575)."}, "notes": ["These values belong to the calculated collinear order, which may well not be the real one, and another order would have others.", "In the calculated order, spins are opposed in all of the Cm–Cm pairs at 4.36 Å and in none at 4.82 Å. The real crystal's pattern can be another.", "The remaining notes are on the crystal's structure and ground state.", "Nearly all the compounds of Cm from which the hull is built are copies of like elements' compounds, so a missing competing phase is likelier than usual.", "The gap in r²SCAN is typically 20 to 30% too narrow, by our tests.", "r²SCAN can choose the wrong magnetic order, or give one to a crystal that really has none."], "caution": "Some of these results are doubtful; see the notes after them.", "values": {"is_altermagnet": true, "largest_spin_moment_within_a_sphere_μB": 6.75, "wave_type": "d", "mean_splitting_in_the_top_1_eV_of_filled_states_eV": 0.016, "mean_splitting_in_the_bottom_1_eV_of_empty_states_eV": 0.009, "largest_splitting_in_those_filled_states_eV": 0.14, "is_clearly_below_other_sorts_of_order": false, "best_other_order_less_best_altermagnet_meV_per_magnetic_atom": 0.1}, "structure": {"cell": {"a": 7.37, "b": 6.11, "c": 8.86}, "sites": [["Cm", "4a", 0.1181, 0.0595, 0], ["B", "4a", 0.1435, 0.5994, 0.1697], ["S", "4a", 0.0045, 0.3854, 0.5082], ["S", "4a", 0.174, 0.8299, 0.298], ["S", "4a", 0.207, 0.865, 0.6987]], "relaxed_in": "r²SCAN", "starting_structure": "a guess, made by putting other elements into another crystal's structure, with its cell estimated from like compounds, by learned potentials and a fit to DFT's volumes"}, "ground_state": {"method": "r²SCAN", "program": "dft", "energy_above_hull_meV_per_atom": 0, "magnetic_order": "antiferromagnetic"}, "notes_on_the_results": {"notes": ["It is an altermagnet, of d-wave type. No translation or inversion takes one spin's atoms to the other's, but a glide reflection does. So the two spins' bands are split, with a sign that changes across two surfaces through Γ. Of the orders that were searched, the best that isn't an altermagnet lies within 0.5 meV per Cm of it, which is too close to rank. That compares the best order of each sort on the structure and k-points of the search's rougher runs, and so leaves out what each gains by relaxing. An order that alternates from cell to cell is no altermagnet. For each of the 7 distinct ways to double the cell, the one that is most like this order was also run, with no atom moved from this order's own relaxed structure. The lowest of those, which alternates across the (001) planes, lies within 0.5 meV per Cm of it, which is too close to rank. The energy that is given for the best other order counts the lowest of the doubled cells too.", "The splittings leave out spin–orbit coupling, and are between each band and the same band of the other spin at its k-point. A mean splitting is over a mesh of 251 k-points that is skewed to keep off the planes where symmetry allows no splitting. The largest splitting found in the top 1 eV of the filled states is 0.14 eV, between −0.95 and −0.81 eV from the valence top, at a point near k = (0.31, 0.23, 0.02). Bands are paired in order of energy, which understates a splitting where they cross. Here k is in the reciprocal axes of the conventional cell."]}, "run_times": {"this_property": ["r²SCAN single point with band energies (20 atoms, 96 k-points, bands at 125 k-points, spin-polarised): 3.5 min on 16 vCPUs (Intel Xeon).", "r²SCAN single point, 8 runs (spin-polarised): from 19 s (20 atoms, 64 k-points) to 3.0 min (40 atoms, 32 k-points) on 16 vCPUs, summing to 14 min.", "Together these used 4.7 vCPU-hours."]}}